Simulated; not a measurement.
{"formula": "EuBiW2O9", "space_group": "Pnma", "property": "relaxed structure and ground state", "method": {"name": "PBEsol", "program": "dft", "in_general": "The crystal is relaxed with density functional theory in a plane-wave PAW code, using PBEsol, a GGA functional, with spin. DFT starts from a learned potential's guess (PET-MAD or PET-OMat) where that lies near the starting structure, and from the starting structure too where the guess goes far. A few collinear magnetic orders are tried wherever a moment survives, and the relaxation keeps the starting symmetry unless such an order lowers it. All this is at 0 K, for perfectly ordered crystals, without zero-point energy, spin–orbit coupling, a Hubbard U or long-range dispersion forces.", "caveats": ["PBEsol puts Eu's filled 4f levels too high, which narrows the gap of a compound of divalent Eu or closes it, and its volume can be 10% too small.", "The ground state's runs didn't search the filling of the open d or f shell, so a state of lower energy, perhaps with a gap, may have been missed."]}, "notes": ["PBEsol puts Eu's filled 4f levels too high, which narrows the gap of a compound of divalent Eu or closes it, and its volume can be 10% too small."], "caution": "Some of these results are doubtful; see the notes after them.", "structure": {"cell": {"a": 32.511, "b": 5.66, "c": 3.943}, "sites": [["Eu", "4c", 0.1674, 0.25, 0.237], ["Bi", "4c", 0.0268, 0.25, 0.7806], ["W", "4c", 0.2941, 0.25, 0.2973], ["W", "4c", 0.4214, 0.25, 0.7913], ["O", "4c", 0.2402, 0.25, 0.2308], ["O", "4c", 0.298, 0.25, 0.7521], ["O", "4c", 0.4275, 0.25, 0.2484], ["O", "8d", 0.0288, 0.52, 0.2406], ["O", "8d", 0.1122, 0.5032, 0.239], ["O", "8d", 0.1785, 0.0259, 0.7346]], "relaxed_in": "PBEsol", "starting_structure": "a measured one from the Crystallography Open Database", "before_relaxation": {"space_group": "Pnma", "cell": {"a": 32.295, "b": 5.652, "c": 3.985}, "sites": [["Eu", "4c", 0.1667, 0.25, 0.2364], ["Bi", "4c", 0.0276, 0.25, 0.794], ["W", "4c", 0.294, 0.25, 0.3002], ["W", "4c", 0.422, 0.25, 0.7976], ["O", "4c", 0.2414, 0.25, 0.226], ["O", "4c", 0.2984, 0.25, 0.742], ["O", "4c", 0.4269, 0.25, 0.243], ["O", "8d", 0.0281, 0.5237, 0.2357], ["O", "8d", 0.1114, 0.5047, 0.2329], ["O", "8d", 0.1788, 0.0254, 0.7294]]}}, "values": {"volume_Å3_per_atom": 13.95, "density_g_per_cm3": 7.99, "formation_energy_eV_per_atom": -2.24, "band_gap_eV": 0.0, "magnetic_order": "ferromagnetic", "net_spin_moment_μB_per_formula_unit": 6.0, "largest_atomic_spin_moment_μB": 5.94}, "measured": ["The calculation began from the structure of COD 7016236 (Li et al., Dalton Transactions, 2011, doi:10.1039/c1dt10460h)."], "notes_on_the_results": {"notes": ["Relaxed EuBiW₂O₉: space group Pnma, 52 atoms in the primitive cell, 13.95 Å³ per atom, 7.99 g/cm³", "Neighbours: Eu has 7 O at 2.30 to 2.38 Å [2 more O at 3.05 Å]. Bi has 6 O (2 at 2.23, 2 at 2.37 and 2 at 2.62 Å). W1 has 5 O (4 at 1.77 to 1.81 and 1 at 2.15 Å) [WO₅ trigonal bipyramid]. W2 has 6 O (3 at 1.78 to 1.81 and 3 at 2.09 to 2.15 Å) [WO₆ octahedron, uneven bonds, angles 77 to 103°]. O1 and O5 have 1 W at 1.77 to 1.78 Å and 1 Eu at 2.30 to 2.37 Å. O2 and O3 have 2 W (1 at 1.80 to 1.81 and 1 at 2.15 Å) (168 to 173° apart). O4 has 1 W at 2.09 Å and 3 Bi (1 at 2.23, 1 at 2.37 and 1 at 2.62 Å). O6 has 1 W at 1.81 Å and 2 Eu at 2.36 and 2.38 Å. The shortest Bi–W distance is 3.44 Å, Eu–W 3.55 Å, Bi–Bi 3.75 Å, Eu–Eu 3.94 Å and W–W 3.94 Å.", "DFT ends in this structure both from the starting structure and from a learned potential's guess.", "Formation energy: −2.240 eV per atom, from bcc Eu (space group Im-3m, antiferromagnetic in PBEsol), rhombohedral Bi (space group R-3m), bcc W (space group Im-3m) and O₂ molecules.", "A moment of about 6 μB marks Eu as trivalent, or nearly so. The real trivalent ion has no moment in its ground state, since its orbital moment, which is left out here, cancels its spin. Functionals also tend to put its one empty majority-spin 4f level too low, which can make a gap far too narrow.", "Magnetism: undecided, since the lowest states are too close to rank with confidence. One has opposed spins and no net moment, and the results here are for another, which is ferromagnetic, with a net moment of 6.00 μB per formula unit (μ₀M = 0.386 T). The moments within atomic spheres, whose radii are about 0.4 of each atom's shortest bond and so grow with it, are Eu 5.94, O6 −0.04 μB.", "This is the lowest state found from 14 collinear starts. On the structure relaxed from parallel spins, rougher runs with fewer k-points give the states these energies in meV per Eu, by the share of Eu–Eu pairs that are opposed: parallel, 0; none at 3.94 Å, none at 5.66 Å, none at 6.38 Å and all at 11.40 Å, +0.3; none at 3.94 Å, none at 5.66 Å, all at 6.38 Å and none at 11.40 Å, +1.4; none at 3.94 Å, none at 5.66 Å, all at 6.38 Å and all at 11.40 Å, +1.7; all at 3.94 Å, all at 5.66 Å, half at 6.38 Å and half at 11.40 Å, +6.7. With the full k-points, and relaxed only where that promised a gain, the best other state lies 0.2 meV per Eu higher. The list leaves out further states, from +3.8 up.", "Band gap (PBEsol): none, or under 0.05 eV. Its Fermi level lies about 0.2 eV below a gap of about 2.4 eV, with 4 holes between them for every 52 atoms. The density of states at the Fermi level, averaged over about 0.1 eV, is 0.74 per eV per atom. Its spin polarisation is 94%, in favour of the majority spin. It is a half-metal: the minority spin has a gap of 2.74 eV, with the Fermi level 0.07 eV above the gap's lower edge. But the average reaches an edge of that gap, so the polarisation isn't a half-metal's 100% in the other spin, and the crystal may only be near one. But PBEsol puts europium's filled 4f states too high, which often closes a gap, and makes what is said of the two spins unreliable. The electrons here nearly fill whole bands, so the real crystal may well be a semiconductor."], "on_the_method": {"caveats": ["A moment of about 6 μB marks Eu as trivalent, or nearly so. The real trivalent ion has no moment in its ground state, since its orbital moment, which is left out here, cancels its spin. Functionals also tend to put its one empty majority-spin 4f level too low, which can make a gap far too narrow.", "The density of states at the Fermi level, averaged over about 0.1 eV, is 0.74 per eV per atom. Its spin polarisation is 94%, in favour of the majority spin. It is a half-metal: the minority spin has a gap of 2.74 eV, with the Fermi level 0.07 eV above the gap's lower edge. But the average reaches an edge of that gap, so the polarisation isn't a half-metal's 100% in the other spin, and the crystal may only be near one. But PBEsol puts europium's filled 4f states too high, which often closes a gap, and makes what is said of the two spins unreliable."]}}, "run_times": {"this_calculation": ["The learned potential PET-OMat, first guess at the structure, which DFT may not use (52 atoms): 15 s on 4 vCPUs (AMD EPYC).", "PBEsol single point, 22 runs (spin-polarised): from 16 s (52 atoms, 36 k-points, light settings) to 6.7 min (104 atoms, 96 k-points) on 16 vCPUs, summing to 26 min.", "PBEsol relaxation, 2 runs (52 atoms, spin-polarised): 64 s (35 k-points, 7 steps) and 2.0 min (60 k-points, 8 steps) on 16 vCPUs (AMD EPYC).", "PBEsol single point with band energies, 2 runs (52 atoms, 192 k-points, spin-polarised): 2.7 min (bands at 105 k-points) and 4.9 min (bands at 25 k-points) on 16 vCPUs.", "Together these used 9.8 vCPU-hours."]}}